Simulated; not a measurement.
{"formula": "IrPd4Pt4", "space_group": "I4/mmm", "property": "optical response and colour of a metal", "method": {"name": "r²SCAN", "program": "dft", "known_error": "In our tests on 21 metals, its reflectance near 633 nm missed the measured one by 4 percentage points in the median, but by 19 to 28 in copper, TiN and AuAl₂, and in an earlier test by 38 in VN."}, "notes": ["The spectrum is that of independent particles, without local fields or spin–orbit coupling. The free electrons' damping isn't calculated, but taken as 0.1 eV. The transitions between bands are smeared by 0.1 eV, and their lifetimes, which would smooth peaks and dips, are left out.", "A reflectance is a flat surface's at normal incidence, and the colour is that of its mirror reflection in daylight. They and ε are means over polarisations. The film is free-standing and has that mean ε, and the sunlight is AM1.5G. The sphere is far smaller than the wavelength, and a value for a range is a mean over photon energy.", "These are the figures of the magnetic order that is given, and can change much with that order. The plasma energy and colour can be far off if the moments are false.", "The lowest plasmon is taken as the first energy at which ε₁ rises through zero with an ε₂ under 2, or under 5 if that zero is sharp.", "The remaining notes are on the crystal's structure and ground state.", "The magnetic orders were compared without spin–orbit coupling, which is strong on Ir, and can change which is lowest.", "r²SCAN can give a metal moments that are too large, or that the real one lacks, and can choose the wrong order."], "values": {"unscreened_plasma_energy_of_free_electrons_eV": 6.03, "least_unscreened_plasma_energy_over_polarisations_eV": 5.9, "polarisation_of_plasmon_and_onset": "none, as they are those of the mean ε", "lowest_plasmon_eV": null, "interband_onset_eV": null, "reflectance_percent": {"450 nm": 70, "550 nm": 75, "633 nm": 77, "650 nm": 78}, "permittivity_at_633_nm": {"ε1": -24, "ε2": 23}, "interband_ε2": {"0.5 eV": 159, "0.75 eV": 87, "1 eV": 57, "1.25 eV": 41, "1.5 eV": 33, "2 eV": 22, "3 eV": 12, "5 eV": 4.5}, "plasmonic_quality_−ε1/ε2_at_633_nm": 1.0, "colour_CIELAB": {"L*": 89, "a*": 0, "b*": 4, "C*": 4}, "sunlight_absorbed_by_an_opaque_piece_percent": 21, "daylight_through_a_10_nm_film_percent": 17, "width_of_hyperbolic_range_eV": 0.0, "absorption_of_a_small_sphere_in_water_um2_per_um3": {"400 to 700 nm": 11, "700 to 1350 nm": 2.1}, "mean_interband_ε2_from_800_to_2500_nm": 67}, "structure": {"cell": {"a": 8.329, "c": 3.9}, "sites": [["Ir", "2a", 0, 0, 0], ["Pd", "8i", 0.3318, 0, 0], ["Pt", "8h", 0.3351, 0.3351, 0]], "relaxed_in": "r²SCAN", "starting_structure": "a calculated one from the Alexandria database"}, "ground_state": {"method": "r²SCAN", "program": "dft", "energy_above_hull_meV_per_atom": 66, "magnetic_order": "ferromagnetic"}, "notes_on_the_results": {"notes": ["The free electrons' plasma energy is 6.03 eV (5.9 across c and 6.3 along c). The mean ε₁ first rises through zero at 7.13 eV, but with an ε₂ of 3.2 that is too damped to count as a plasmon. With such a loss a zero counts only if its width is under a fifth of its energy, and this one's width is more than that energy. The mean ε has no plasmon up to 24 eV.", "The mean ε₂ of the transitions between bands is already over 1 at 0.3 eV, the lowest energy that is looked at, so no onset is given.", "The absorption of a small sphere of it in water has no strong, clear peak between 0.5 and 5 eV, but rises to 118 μm² per μm³ by 5 eV. The sphere's plasmon needs ε₁ near −3.5 and a small ε₂.", "From 7.11 eV to 7.20 eV, ε₁ is negative for one polarisation and positive for another. But to count as hyperbolic it has to be larger in size than ε₂ in both, and no such range is 0.05 eV wide. Within that stretch it comes nearest at 7.15 eV, where ε is 0.04 + 3.2i across c and −0.03 + 3.3i along c.", "The remaining notes are on the crystal's structure and ground state.", "Spin–orbit coupling takes the ground state's largest spin moment from 0.71 to 0.32 μB."]}, "run_times": {"this_property": ["r²SCAN single point with independent-particle optics (9 atoms, 648 k-points, 173 bands, k·p interpolation between the k-points, spin-polarised): 5.0 min on 4 vCPUs (Intel Xeon)."]}}